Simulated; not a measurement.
{"material": "amorphous SrTiO₃", "defect": "S in place of O", "method": "These results are calculated by density functional theory, in the hybrid HSE06 unless a key names another functional. The film is modelled by 6 periodic cells, with no surface, which were chosen from 8 for a low energy and a wide gap. First the learned potential PET-MAD-S 1.6 quenched them from the melt at about 60 K/ps, with springs to keep hot anions from pairing. r²SCAN then aged each by keeping whichever of over 100 local disturbances lowered it, and r²SCAN+rVV10 relaxed it to zero stress. Plain r²SCAN then relaxed its atoms once more. Each site is a random O atom of a cell. The film only relaxes about the defect, and isn't melted or annealed with it, so an impurity that was there during growth may be bonded otherwise. Our plane-wave PAW DFT code relaxed each charge at fixed volume and spin, first in r²SCAN (500 eV) from distorted starts and from the neighbouring charges' structures, and then in HSE06 (450 eV) from the best of those, at Γ. Spin–orbit coupling and zero-point motion are left out. Charged cells have Kumagai and Oba's correction, and vertical levels that of Gake et al., both in our own code, with the film's dielectric constants from perturbation theory in r²SCAN, at Γ in one to three of its cells.", "known_error": "In our tests, mostly on vacancies, H and main-group guests in oxides and nitrides, a site's thermodynamic level in HSE06 moved by 0.05 eV in VASP at the same structures (root mean square), by 0.2 in a cell four times as large, and by 0.2 with 60% more starts, which moved a mean of six sites by 0.1. Most hardly moved, and a few by 1 eV or more. Those starts moved HSE06's vertical levels by 0.4 eV, and formation energies in both HSE06 and r²SCAN by 0.2, apart from two sites in Si₃N₄. Where we compared them, HSE06's gaps of such cells lay from about 1.5 eV under measured ones (SiO₂ and AlN) to about 1 over (Nb₂O₅), so whether a level near an edge is in a real film's gap isn't settled.", "check_against_measurements": "In HSE06, eleven vertical levels in amorphous oxides were 0.9 eV from measured absorption, photoemission and detrapping energies (root mean square), which misses our bar of 0.6, though an absorption also has the attraction that these leave out. The error in a change was 1.2 eV, against 2.1 for predicting none. HSE06's thermodynamic levels in two silicate glasses failed against redox potentials in melts: under 80% of pairs were in order, and changes were worse than predicting none. A melt compensates each charge and these cells don't, and the errors follow the defect's charge, by about 1 eV for each unit.", "definitions": "A level is the Fermi level at which two relaxed charges are equal in energy, whatever barrier lies between them. A vertical level keeps the atoms of its first charge, and has no attraction between electron and hole. Each method's edges are its own highest filled and lowest empty levels of the same cell with nothing added. They can be tail states, and they and the film's own traps can lie on the miscoordinated atoms that a fast quench leaves. U is the level at which a charge gains an electron less that at which it loses one. It is given only at sites where every carrier is on or beside the defect, so its mean needn't be the difference of the mean levels. A carrier counts as spread if under about half of it lies in a sphere of 15 atoms' volume. So small a cell can't hold a shallow, hydrogen-like state. A state with no unpaired electron is spin-restricted. Each method has its own state of each charge, which is the lowest that it found, except that one with a spread carrier has to be 0.7 eV lower to count, and one with a carrier trapped elsewhere 0.5 eV. Charges that weren't tried can be lower, as the film itself can trap further carriers. A bond is any contact within 0.45 Å of the covalent radii's sum that no third atom bridges at over 80°. Formation energies have the Fermi level at the method's own valence edge, and exchange atoms with orthorhombic S₈ and O₂ molecules. They leave out what the glass itself gained, where undoing the defect shows a gain. An atom's spin or share is that in its Voronoi cell.", "charges_tried": ["+2", "+1", "0", "−1"], "site": "5 of 6", "place_angstrom": [3.12, 6.99, 1.96], "bonds_of_the_O_that_was_there_in_r2scan": "Ti at 1.92, Ti at 2.09, Ti at 2.12, Sr at 2.69, Sr at 2.96 Å", "the_host_cells_atoms_by_number_of_bonds_in_r2scan": {"O": {"3": 14, "4": 40, "5": 9}, "Sr": {"4": 1, "6": 6, "7": 7, "8": 6, "9": 1}, "Ti": {"4": 6, "5": 13, "6": 2}}, "structure_before_relaxing_made_from_the_r2scan_host": {"lattice_angstrom": [[11.443, -0.013, 0.258], [-0.013, 11.755, 0.072], [0.257, 0.072, 11.609]], "positions_angstrom": {"O1": [4.34, 10.7, 6.06], "O2": [10.45, 4.38, 7.24], "O3": [7.35, 6.31, 5.52], "O4": [7.65, 3.07, 11.07], "O5": [8.43, 11.63, 3.08], "O6": [7.94, 4.73, 8.48], "O7": [0.7, 8.06, 2.17], "O8": [5.87, 0.9, 9.44], "O9": [1.6, 5.86, 6.23], "O10": [5.64, 9.7, 1.68], "O11": [1.73, 10.76, 7.33], "O12": [8.86, 8.79, 3.14], "O13": [4.1, 3.38, 1.82], "O14": [6.1, 6.74, 1.42], "O15": [4.25, 10.27, 8.9], "O16": [2.01, 8.02, 4.52], "O17": [1.62, 9.99, 0.01], "O18": [11.07, 3.3, 2.22], "O19": [4.12, 8.38, 11.64], "O20": [3.61, 1.68, 7.8], "O21": [8.29, 1.1, 8.62], "O22": [6.29, 0.63, 0.4], "O23": [1.92, 2.21, 3.44], "O24": [10.92, 5.05, 10.88], "O25": [8.32, 4.06, 1.99], "O26": [9.1, 7.48, 9.55], "O27": [6.93, 8.7, 7.88], "O28": [6.78, 1.25, 5.83], "O29": [1.42, 7.29, 11.26], "O30": [10.83, 2.08, 9.35], "O31": [1.5, 4.2, 8.92], "O32": [3.28, 1.31, 10.6], "O33": [2.77, 9.96, 2.52], "O34": [6.41, 3.87, 4.33], "O35": [11.38, 11.18, 10.35], "O36": [10.83, 11.77, 7.63], "O37": [9.72, 2.62, 4.62], "O38": [10.05, 9.52, 0.48], "O39": [3.29, 8.16, 7.22], "O40": [9.75, 6.94, 1.4], "O41": [9.05, 0.6, 10.99], "O42": [6.82, 9.38, 10.59], "O43": [9.16, 10.25, 9.05], "O44": [3.76, 3.14, 5.32], "O45": [4.75, 3.79, 9.49], "O46": [4.45, 5.95, 5.08], "O47": [1.23, 6.91, 8.7], "O48": [-0.01, 8.61, 6.85], "O49": [5.95, 3.65, 6.85], "O50": [1.03, 10.86, 4.77], "O51": [1.07, 2.55, 6.78], "O52": [9.89, 10.51, 5.44], "O53": [0.07, 0.87, 0.72], "O54": [2.14, 4.75, 11.5], "O55": [11.34, 10.33, 2.57], "O56": [6.95, 10.01, 5.02], "O57": [4.85, 1.55, 3.76], "O58": [4.7, 8.03, 3.62], "O59": [6.16, 5.99, 10.2], "O60": [2.41, 4.99, 3.53], "O61": [5.42, 6.05, 7.55], "O62": [10.15, 5.37, 3.9], "Sr63": [5.04, 10.84, 3.7], "Sr64": [5.62, 8.16, 5.9], "Sr65": [10.92, 0.76, 3.5], "Sr66": [7.92, 6.43, 3.09], "Sr67": [4.25, 5.22, 0.27], "Sr68": [1.53, 0.77, 8.87], "Sr69": [3.31, 4.34, 7.3], "Sr70": [9.17, 6.46, 7.28], "Sr71": [0.46, 4.13, 4.95], "Sr72": [6.42, 2.5, 1.97], "Sr73": [8.48, 2.77, 6.85], "Sr74": [2.6, 0.95, 5.59], "Sr75": [4.97, 7.93, 9.34], "Sr76": [6.53, 11.28, 7.51], "Sr77": [7.78, 10.48, 0.9], "Sr78": [8.44, 5.74, 11.17], "Sr79": [11.22, 8.72, 9.87], "Sr80": [4.69, 10.92, 11.26], "Sr81": [1.95, 2.4, 0.84], "Sr82": [0.48, 5.67, 1.74], "Sr83": [10.16, 2.73, 11.69], "Ti84": [7.4, 1.41, 10.54], "Ti85": [1.54, 7.42, 6.98], "Ti86": [4.41, 1.97, 9.35], "Ti87": [3.33, 3.31, 3.5], "Ti88": [9.64, 3.79, 3.23], "Ti89": [9.81, 0.26, 9.21], "Ti90": [7.98, 8.91, 9.33], "Ti91": [11.54, 3.4, 8.27], "Ti92": [1.34, 9.54, 3.39], "Ti93": [11.37, 10.42, 6.56], "Ti94": [3.36, 10.01, 7.39], "Ti95": [6.2, 4.89, 8.77], "Ti96": [5.63, 2.43, 5.22], "Ti97": [8.51, 10.29, 4.24], "Ti98": [2.12, 8.31, 0.69], "Ti99": [4.94, 8.05, 1.75], "Ti100": [3.2, 6.8, 3.87], "Ti101": [0.03, 10.91, 0.3], "Ti102": [1.11, 5.52, 10.19], "Ti103": [10.31, 8.51, 1.99], "Ti104": [5.98, 5.17, 5.72], "S105": [3.12, 6.99, 1.96]}}, "gap_in_hse06_ev": 4.97, "gap_in_r2scan_ev": 3.64, "levels": [{"charges": "+2/+1", "above_valence_edge_in_hse06_ev": 3.17, "below_conduction_edge_in_hse06_ev": 1.8, "above_valence_edge_in_r2scan_ev": 2.22}, {"charges": "+1/0", "above_valence_edge_in_hse06_ev": 2.04, "below_conduction_edge_in_hse06_ev": 2.93, "above_valence_edge_in_r2scan_ev": 1.29}, {"charges": "0/−1", "above_valence_edge_in_hse06_ev": 3.97, "below_conduction_edge_in_hse06_ev": 0.99, "above_valence_edge_in_r2scan_ev": 3.46, "notes_on_hse06": ["Here the spin changes on the atoms beside the S, and hardly on the S itself."]}, {"charges": "+2/0", "above_valence_edge_in_hse06_ev": 2.6, "below_conduction_edge_in_hse06_ev": 2.36, "above_valence_edge_in_r2scan_ev": 1.76}], "vertical_levels": [{"from_charge": "+2", "to_charge": "+1", "above_valence_edge_in_hse06_ev": 4.79, "below_conduction_edge_in_hse06_ev": 0.18}, {"from_charge": "+1", "to_charge": "+2", "above_valence_edge_in_hse06_ev": 0.6, "below_conduction_edge_in_hse06_ev": 4.37}, {"from_charge": "+1", "to_charge": "0", "above_valence_edge_in_hse06_ev": 3.86, "below_conduction_edge_in_hse06_ev": 1.11}, {"from_charge": "0", "to_charge": "+1", "above_valence_edge_in_hse06_ev": 0.62, "below_conduction_edge_in_hse06_ev": 4.35}, {"from_charge": "0", "to_charge": "−1", "above_valence_edge_in_hse06_ev": 5.18, "below_conduction_edge_in_hse06_ev": -0.21, "notes_on_hse06": ["Here it lies within the conduction band."]}, {"from_charge": "−1", "to_charge": "0", "above_valence_edge_in_hse06_ev": 2.76, "below_conduction_edge_in_hse06_ev": 2.21}], "u_by_charge_in_hse06_ev": {"+1": -1.13, "0": 1.93}, "states_in_hse06": [{"charge": "+2", "unpaired_electrons": 0, "carriers": "on or beside the defect", "lowest_of_the_charges_tried_at_fermi_levels": "below 2.60 eV", "formation_energy_in_r2scan_ev": -0.21, "correction_included_in_hse06_ev": 0.52, "bonds_of_the_added_S": "O at 1.69, Ti at 2.66, Sr at 3.15 Å", "new_bonds_between_anions": ["O60–S105 at 1.69 Å"], "other_minima": [{"uncorrected_energy_over_this_in_hse06_ev": 0.39, "unpaired_electrons": 0}], "unpaired_electrons_tried_in_either_method": [0, 2], "starts": {"HSE06": 3, "r²SCAN": 19}, "largest_force_ev_per_angstrom": 0.014, "relaxed_positions_of_atoms_that_moved_over_0.15_angstrom": {"O1": [4.37, 10.36, 6.19], "O2": [10.63, 4.03, 6.96], "O3": [7.76, 6.6, 5.94], "O4": [7.84, 3.64, 10.81], "O6": [7.87, 4.73, 8.19], "O7": [0.84, 8.06, 2.02], "O8": [5.98, 0.65, 9.89], "O9": [1.41, 6.06, 5.9], "O10": [5.76, 9.87, 1.49], "O11": [1.7, 10.44, 7.25], "O12": [9.09, 8.77, 3.36], "O13": [4.04, 3.27, 2.05], "O14": [6.55, 6.86, 1.58], "O15": [3.94, 10.09, 9.14], "O16": [2.12, 8.34, 4.56], "O17": [1.61, 9.85, -0.12], "O18": [10.69, 3.23, 1.99], "O19": [4.1, 8.26, 11.84], "O20": [4.34, 1.27, 7.56], "O21": [8.39, 0.99, 8.16], "O22": [6.44, 1.28, 1.0], "O23": [1.81, 2.22, 3.58], "O24": [10.52, 5.3, 10.04], "O25": [7.78, 4.05, 2.53], "O26": [9.13, 7.75, 9.28], "O27": [6.58, 8.98, 8.09], "O28": [6.5, 1.43, 5.85], "O29": [1.38, 7.19, 10.95], "O30": [10.9, 2.02, 9.19], "O31": [1.53, 4.43, 8.55], "O32": [3.27, 1.38, 10.27], "O33": [2.74, 10.28, 2.51], "O34": [6.5, 3.97, 5.75], "O35": [11.24, 11.39, 10.61], "O36": [10.75, 11.21, 8.01], "O37": [9.37, 2.34, 4.34], "O39": [3.16, 7.92, 7.32], "O41": [8.8, 1.09, 10.89], "O42": [6.95, 8.58, 10.87], "O43": [8.73, 10.5, 9.71], "O44": [3.85, 3.2, 5.43], "O45": [5.48, 3.05, 10.6], "O46": [4.26, 6.31, 5.06], "O47": [0.74, 7.1, 8.3], "O48": [-0.24, 8.63, 6.34], "O49": [5.41, 3.43, 8.17], "O51": [1.27, 2.18, 6.81], "O52": [9.83, 10.94, 5.43], "O53": [0.61, 0.78, 0.83], "O54": [1.15, 4.47, 11.21], "O57": [4.46, 1.11, 3.8], "O58": [4.71, 8.16, 3.26], "O59": [6.15, 5.73, 10.45], "O60": [2.32, 5.5, 3.06], "O61": [5.47, 6.21, 7.64], "O62": [10.17, 5.16, 3.92], "Sr63": [4.94, 10.56, 3.69], "Sr65": [11.09, 0.84, 3.41], "Sr66": [8.12, 6.53, 3.49], "Sr67": [5.8, 4.48, 1.12], "Sr68": [1.49, 0.5, 8.84], "Sr69": [3.4, 5.13, 7.03], "Sr70": [9.88, 6.3, 7.54], "Sr71": [0.66, 4.09, 4.78], "Sr72": [6.97, 1.73, 3.39], "Sr73": [8.64, 2.67, 6.59], "Sr74": [2.72, 0.62, 5.64], "Sr75": [4.94, 7.69, 9.53], "Sr77": [7.88, 10.7, 0.65], "Sr78": [8.5, 6.53, 11.28], "Sr79": [11.13, 9.08, 9.69], "Sr80": [4.26, 10.91, 11.42], "Sr81": [2.16, 2.62, 0.6], "Sr82": [0.23, 5.57, 1.61], "Sr83": [10.27, 3.08, 11.29], "Ti84": [7.09, 1.82, 11.01], "Ti85": [1.37, 7.61, 6.67], "Ti86": [4.7, 1.84, 9.32], "Ti87": [3.56, 2.62, 3.61], "Ti88": [9.44, 3.7, 3.18], "Ti89": [9.6, 0.39, 9.23], "Ti90": [7.82, 8.97, 9.38], "Ti91": [11.74, 3.22, 8.08], "Ti92": [1.4, 9.69, 3.36], "Ti94": [3.34, 9.75, 7.52], "Ti95": [6.58, 4.31, 9.57], "Ti96": [5.32, 2.6, 6.41], "Ti98": [1.98, 8.14, 0.49], "Ti99": [5.32, 8.15, 1.5], "Ti100": [3.29, 7.04, 3.89], "Ti101": [0.16, 10.94, 0.38], "Ti102": [0.79, 5.59, 9.84], "Ti104": [6.82, 5.39, 6.83], "S105": [3.12, 6.05, 1.67]}}, {"charge": "+1", "unpaired_electrons": 1, "carriers": "on or beside the defect", "formation_energy_in_r2scan_ev": 2.01, "correction_included_in_hse06_ev": 0.13, "bonds_of_the_added_S": "Ti at 2.56, Ti at 2.60, Ti at 2.79, Sr at 2.98, Sr at 3.00 Å", "atoms_with_most_spin": [{"atom": "S105", "spin": 0.52}, {"atom": "O60", "spin": 0.37, "from_the_added_atom_angstrom": 2.3, "bonds": "Ti at 1.88, Sr at 2.45, Sr at 2.47 Å"}], "other_minima": [{"uncorrected_energy_over_this_in_hse06_ev": 0.11, "unpaired_electrons": 1}], "unpaired_electrons_tried_in_either_method": [1], "starts": {"HSE06": 2, "r²SCAN": 26}, "largest_force_ev_per_angstrom": 0.033, "relaxed_positions_of_atoms_that_moved_over_0.15_angstrom": {"O1": [4.36, 10.35, 6.18], "O2": [10.63, 3.98, 7.0], "O3": [7.74, 6.59, 5.92], "O4": [7.88, 3.6, 10.8], "O5": [8.35, 11.51, 2.96], "O6": [7.89, 4.71, 8.16], "O7": [0.88, 8.07, 2.0], "O8": [5.98, 0.64, 9.89], "O9": [1.32, 6.05, 6.02], "O10": [5.74, 9.81, 1.51], "O11": [1.69, 10.4, 7.29], "O12": [9.12, 8.74, 3.35], "O13": [4.1, 3.2, 2.06], "O14": [6.55, 6.87, 1.57], "O15": [3.98, 10.13, 9.13], "O16": [2.06, 8.27, 4.55], "O17": [1.6, 9.89, -0.13], "O18": [10.75, 3.22, 2.05], "O20": [4.36, 1.25, 7.56], "O21": [8.38, 1.03, 8.22], "O22": [6.43, 1.23, 0.98], "O23": [1.83, 2.17, 3.6], "O24": [10.51, 5.3, 10.04], "O25": [7.82, 4.03, 2.49], "O26": [9.16, 7.74, 9.23], "O27": [6.58, 8.96, 8.05], "O28": [6.52, 1.4, 5.85], "O29": [1.4, 7.22, 10.94], "O30": [10.93, 2.02, 9.25], "O31": [1.53, 4.44, 8.58], "O32": [3.28, 1.42, 10.27], "O33": [2.74, 10.29, 2.56], "O34": [6.51, 3.95, 5.74], "O35": [11.23, 11.38, 10.61], "O36": [10.76, 11.27, 7.99], "O37": [9.35, 2.31, 4.32], "O39": [3.17, 7.91, 7.34], "O40": [9.83, 6.9, 1.55], "O41": [8.82, 1.05, 10.93], "O42": [7.02, 8.58, 10.81], "O43": [8.75, 10.49, 9.66], "O44": [3.86, 3.18, 5.46], "O45": [5.52, 3.04, 10.6], "O46": [4.21, 6.26, 5.08], "O47": [0.74, 7.13, 8.35], "O48": [-0.27, 8.64, 6.39], "O49": [5.44, 3.41, 8.16], "O51": [1.3, 2.17, 6.87], "O52": [9.8, 10.92, 5.43], "O53": [0.61, 0.79, 0.82], "O54": [1.13, 4.48, 11.24], "O57": [4.47, 1.1, 3.85], "O58": [4.64, 8.1, 3.28], "O59": [6.23, 5.72, 10.43], "O60": [2.16, 5.39, 3.38], "O61": [5.47, 6.18, 7.63], "O62": [10.14, 5.13, 3.99], "Sr63": [4.94, 10.53, 3.68], "Sr65": [11.11, 0.83, 3.4], "Sr66": [8.12, 6.52, 3.48], "Sr67": [5.8, 4.49, 1.11], "Sr68": [1.51, 0.48, 8.86], "Sr69": [3.39, 5.12, 7.04], "Sr70": [9.92, 6.28, 7.51], "Sr71": [0.68, 4.07, 4.8], "Sr72": [6.96, 1.71, 3.37], "Sr73": [8.64, 2.65, 6.58], "Sr74": [2.72, 0.6, 5.64], "Sr75": [4.99, 7.69, 9.54], "Sr77": [7.84, 10.62, 0.63], "Sr78": [8.53, 6.57, 11.28], "Sr79": [11.14, 9.09, 9.68], "Sr80": [4.28, 10.92, 11.44], "Sr81": [2.17, 2.65, 0.62], "Sr82": [0.35, 5.57, 1.71], "Sr83": [10.29, 3.09, 11.33], "Ti84": [7.1, 1.78, 11.01], "Ti85": [1.36, 7.62, 6.7], "Ti86": [4.72, 1.84, 9.32], "Ti87": [3.57, 2.62, 3.63], "Ti88": [9.46, 3.69, 3.19], "Ti89": [9.61, 0.4, 9.25], "Ti91": [11.76, 3.21, 8.13], "Ti93": [11.24, 10.42, 6.46], "Ti94": [3.35, 9.74, 7.53], "Ti95": [6.64, 4.29, 9.57], "Ti96": [5.33, 2.57, 6.41], "Ti98": [2.02, 8.15, 0.46], "Ti99": [5.23, 8.09, 1.54], "Ti101": [0.15, 10.94, 0.39], "Ti102": [0.79, 5.61, 9.86], "Ti104": [6.82, 5.38, 6.81], "S105": [3.28, 6.1, 1.44]}}, {"charge": "0", "unpaired_electrons": 0, "lowest_of_the_charges_tried_at_fermi_levels": "above 2.60 eV and below 3.97 eV", "formation_energy_in_r2scan_ev": 3.3, "bonds_of_the_added_S": "Ti at 2.49, Ti at 2.51, Ti at 2.63, Sr at 2.93, Sr at 2.99 Å", "other_minima": [{"uncorrected_energy_over_this_in_hse06_ev": 0.23, "unpaired_electrons": 0}], "unpaired_electrons_tried_in_either_method": [0, 2], "starts": {"HSE06": 3, "r²SCAN": 16}, "largest_force_ev_per_angstrom": 0.019, "relaxed_positions_of_atoms_that_moved_over_0.15_angstrom": {"O1": [4.36, 10.38, 6.09], "O2": [10.53, 3.93, 7.24], "O3": [7.68, 6.46, 5.97], "O4": [7.75, 3.61, 10.91], "O5": [8.45, 11.55, 2.95], "O6": [7.75, 4.69, 8.21], "O7": [0.89, 8.11, 1.88], "O8": [6.0, 0.77, 9.74], "O9": [1.23, 6.03, 6.13], "O10": [5.76, 9.86, 1.57], "O11": [1.69, 10.56, 7.18], "O12": [9.22, 8.76, 3.36], "O13": [4.11, 3.27, 2.17], "O14": [6.61, 6.96, 1.67], "O15": [3.94, 10.26, 9.02], "O16": [2.01, 8.13, 4.39], "O17": [1.68, 9.92, -0.26], "O18": [10.72, 3.19, 2.07], "O19": [4.19, 8.67, 11.71], "O20": [4.56, 1.34, 7.34], "O21": [8.46, 1.07, 8.21], "O22": [6.24, 1.05, 0.95], "O23": [1.76, 2.24, 3.73], "O24": [10.48, 5.39, 10.19], "O25": [7.83, 4.03, 2.57], "O26": [9.09, 7.79, 9.23], "O27": [6.55, 9.03, 8.03], "O28": [6.75, 1.29, 5.67], "O29": [1.62, 7.23, 10.83], "O30": [10.94, 1.98, 9.47], "O31": [1.48, 4.44, 8.69], "O32": [3.24, 1.55, 9.96], "O33": [2.71, 10.33, 2.61], "O34": [6.37, 3.86, 5.72], "O35": [11.09, 11.38, 10.93], "O36": [10.77, 11.19, 8.15], "O37": [9.47, 2.33, 4.38], "O38": [9.72, 8.92, 0.41], "O39": [3.08, 7.99, 7.33], "O40": [9.92, 6.68, 1.76], "O41": [8.72, 1.12, 10.97], "O42": [6.93, 8.65, 10.8], "O43": [8.68, 10.55, 9.71], "O44": [3.59, 3.33, 5.6], "O45": [5.39, 3.05, 10.72], "O46": [4.29, 6.25, 5.08], "O47": [0.63, 7.15, 8.42], "O48": [-0.28, 8.67, 6.42], "O49": [5.23, 3.68, 8.35], "O50": [0.88, 10.85, 4.68], "O51": [1.19, 2.1, 7.0], "O52": [9.74, 10.9, 5.55], "O53": [1.15, 0.87, 0.79], "O54": [1.15, 4.56, 11.35], "O55": [11.3, 10.35, 2.39], "O56": [7.01, 9.93, 4.85], "O57": [4.62, 1.55, 4.25], "O58": [4.62, 8.15, 3.32], "O59": [6.16, 5.81, 10.51], "O60": [2.35, 4.97, 3.69], "O61": [5.42, 6.29, 7.62], "O62": [10.19, 5.12, 4.12], "Sr63": [4.93, 10.68, 3.68], "Sr65": [11.17, 0.91, 3.33], "Sr66": [8.16, 6.55, 3.57], "Sr67": [5.81, 4.61, 1.2], "Sr68": [1.43, 0.36, 8.97], "Sr69": [3.37, 5.11, 7.13], "Sr70": [9.79, 6.22, 7.63], "Sr71": [0.54, 4.01, 5.05], "Sr72": [7.0, 1.73, 3.25], "Sr73": [8.54, 2.68, 6.56], "Sr74": [2.59, 0.73, 5.57], "Sr75": [4.92, 7.75, 9.54], "Sr76": [6.45, 11.4, 7.44], "Sr77": [7.92, 10.62, 0.66], "Sr78": [8.58, 6.78, 11.42], "Sr79": [11.05, 9.12, 9.79], "Sr80": [4.4, 11.03, 11.35], "Sr81": [2.56, 2.83, 0.32], "Sr82": [0.56, 5.49, 1.91], "Sr83": [10.17, 3.21, 11.41], "Ti84": [6.98, 1.8, 11.04], "Ti85": [1.28, 7.6, 6.8], "Ti86": [4.73, 2.0, 9.12], "Ti87": [3.25, 3.24, 3.73], "Ti88": [9.49, 3.72, 3.25], "Ti89": [9.57, 0.44, 9.34], "Ti90": [7.79, 9.02, 9.32], "Ti91": [11.72, 3.16, 8.3], "Ti93": [11.22, 10.45, 6.52], "Ti94": [3.32, 9.82, 7.44], "Ti95": [6.51, 4.36, 9.66], "Ti96": [5.26, 2.32, 5.86], "Ti98": [2.15, 8.18, 0.4], "Ti99": [5.23, 8.14, 1.59], "Ti101": [0.45, 11.07, 0.48], "Ti102": [0.78, 5.64, 9.96], "Ti104": [6.66, 5.3, 6.85], "S105": [3.4, 6.26, 1.41]}}, {"charge": "−1", "unpaired_electrons": 1, "carriers": "on or beside the defect", "lowest_of_the_charges_tried_at_fermi_levels": "above 3.97 eV", "formation_energy_in_r2scan_ev": 6.76, "correction_included_in_hse06_ev": 0.03, "bonds_of_the_added_S": "Ti at 2.50, Ti at 2.51, Ti at 2.67, Sr at 2.90, Sr at 2.99 Å", "atoms_with_most_spin": [{"atom": "Ti98", "spin": 0.88, "from_the_added_atom_angstrom": 2.5, "bonds": "O at 1.87, O at 1.92, O at 2.08, O at 2.09, S at 2.51 Å"}], "unpaired_electrons_tried_in_either_method": [1], "starts": {"HSE06": 2, "r²SCAN": 15}, "largest_force_ev_per_angstrom": 0.031, "relaxed_positions_of_atoms_that_moved_over_0.15_angstrom": {"O1": [4.35, 10.38, 6.06], "O2": [10.55, 3.94, 7.24], "O3": [7.67, 6.47, 5.95], "O4": [7.74, 3.63, 10.91], "O6": [7.75, 4.71, 8.2], "O7": [0.79, 8.08, 2.03], "O8": [6.0, 0.8, 9.73], "O9": [1.24, 6.02, 6.09], "O10": [5.8, 9.88, 1.56], "O11": [1.71, 10.58, 7.18], "O12": [9.2, 8.76, 3.38], "O13": [4.12, 3.24, 2.18], "O14": [6.6, 6.96, 1.63], "O15": [4.03, 10.26, 8.97], "O16": [2.06, 8.14, 4.42], "O17": [1.64, 10.01, -0.45], "O18": [10.7, 3.19, 2.07], "O19": [4.22, 8.71, 11.69], "O20": [4.56, 1.34, 7.32], "O21": [8.48, 1.08, 8.2], "O22": [6.24, 1.08, 0.95], "O23": [1.75, 2.23, 3.73], "O24": [10.44, 5.37, 10.15], "O25": [7.81, 4.02, 2.58], "O26": [9.16, 7.81, 9.23], "O27": [6.61, 9.02, 7.99], "O29": [1.24, 7.24, 10.96], "O30": [10.96, 1.99, 9.46], "O31": [1.49, 4.48, 8.69], "O32": [3.24, 1.57, 9.93], "O33": [2.66, 10.27, 2.53], "O34": [6.37, 3.86, 5.71], "O35": [11.03, 11.41, 10.96], "O36": [10.77, 11.17, 8.16], "O37": [9.5, 2.34, 4.39], "O38": [9.7, 8.92, 0.42], "O39": [3.1, 8.0, 7.31], "O40": [9.86, 6.67, 1.77], "O41": [8.71, 1.15, 10.95], "O42": [6.97, 8.63, 10.77], "O43": [8.63, 10.59, 9.7], "O44": [3.61, 3.34, 5.57], "O45": [5.38, 3.06, 10.71], "O46": [4.3, 6.25, 5.02], "O47": [0.67, 7.15, 8.38], "O48": [-0.26, 8.66, 6.37], "O49": [5.23, 3.69, 8.34], "O50": [0.86, 10.85, 4.67], "O51": [1.21, 2.13, 7.0], "O52": [9.71, 10.88, 5.57], "O53": [1.19, 0.87, 0.77], "O54": [1.09, 4.49, 11.32], "O55": [11.29, 10.37, 2.36], "O56": [6.98, 9.96, 4.82], "O57": [4.63, 1.51, 4.26], "O58": [4.6, 8.16, 3.27], "O59": [6.16, 5.83, 10.48], "O60": [2.33, 4.96, 3.65], "O61": [5.42, 6.3, 7.6], "O62": [10.16, 5.12, 4.12], "Sr63": [4.88, 10.66, 3.64], "Sr65": [11.18, 0.91, 3.29], "Sr66": [8.13, 6.54, 3.55], "Sr67": [5.8, 4.62, 1.19], "Sr68": [1.41, 0.35, 9.0], "Sr69": [3.37, 5.11, 7.11], "Sr70": [9.81, 6.24, 7.62], "Sr71": [0.52, 4.01, 5.03], "Sr72": [6.99, 1.72, 3.25], "Sr73": [8.56, 2.7, 6.56], "Sr74": [2.58, 0.75, 5.57], "Sr75": [4.96, 7.79, 9.52], "Sr77": [7.95, 10.65, 0.64], "Sr78": [8.59, 6.79, 11.41], "Sr79": [11.16, 9.07, 9.89], "Sr80": [4.34, 11.04, 11.32], "Sr81": [2.56, 2.85, 0.31], "Sr82": [0.53, 5.53, 1.85], "Sr83": [10.17, 3.21, 11.4], "Ti84": [6.97, 1.82, 11.04], "Ti85": [1.3, 7.6, 6.76], "Ti86": [4.73, 2.02, 9.11], "Ti87": [3.23, 3.27, 3.72], "Ti88": [9.48, 3.72, 3.25], "Ti89": [9.59, 0.44, 9.34], "Ti90": [7.84, 9.02, 9.29], "Ti91": [11.74, 3.19, 8.31], "Ti93": [11.22, 10.44, 6.52], "Ti94": [3.34, 9.83, 7.41], "Ti95": [6.51, 4.37, 9.65], "Ti96": [5.27, 2.3, 5.84], "Ti98": [2.13, 8.18, 0.42], "Ti99": [5.23, 8.16, 1.52], "Ti101": [0.47, 11.07, 0.45], "Ti102": [0.73, 5.66, 9.99], "Ti104": [6.66, 5.31, 6.83], "S105": [3.4, 6.23, 1.36]}}]}